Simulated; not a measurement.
{"material": "a (001) superlattice of anatase TiO₂ and ZrO₂, with 2 and 2 planes of cations in turn, stress-free", "wanted": "its permittivity, soft modes and gap, as a capacitor's dielectric", "series": ["a (001) superlattice of anatase TiO₂ and another oxide, with 2 and 2 planes of cations in turn, stress-free: that oxide changes", "a (001) superlattice of anatase TiO₂ and ZrO₂, stress-free: the number of planes of each changes", "a (hkl) superlattice of anatase TiO₂ and ZrO₂, with 2 and 2 planes of cations in turn, stress-free: the layers' plane changes"], "method": "Plane-wave PAW DFT in VASP 6.6.1 (a patched build, r10 and r13), at 0 K and without spin, in a neutral periodic cell, Ti₄Zr₄O₁₆. It has a cutoff of 600 eV, mostly the GW potentials, a correction for Pulay stress, and 8 k-points, moved a quarter of a step off Γ. The learned potential PET-MAD searched for distortions from 34 shaken starts, and PBEsol relaxed its lowest 3 minima and went on from the lowest. Each functional relaxed the atoms and the lattice itself, and went on downhill wherever a vibration at Γ was unstable, alone or with a strain, whose stiffness was taken from the learned potential. So only distortions with this cell's period were tried. Force constants are by central differences: along all 69 directions in PBEsol, and along the soft and polar ones (13 in r²SCAN+rVV10 and 14 in the LDA) in the others, with PBEsol's between the rest. Optical permittivities and Born charges are by perturbation theory, which VASP doesn't have for meta-GGAs. So each permittivity that is labelled r²SCAN+rVV10 has that functional's structure and forces, but PBEsol's optical part and Born charges on that structure. For fields of 1 MV/cm, the atoms are relaxed at fixed strain under the field's forces on their zero-field Born charges, with the symmetry that the field leaves. Gaps are on a finer mesh through Γ. A hybrid's is for the r²SCAN+rVV10 structure, as PBEsol's gap there plus the hybrid's change from it on a coarse mesh. The dielectric-dependent hybrid is PBE0 with its share of exact exchange set to 1 over PBEsol's mean optical permittivity there. In the LDA the force constants and the relaxations in a field have a real-space grid twice as fine as the structure's, since the force on Zr is sensitive to it.", "definitions": "Permittivities are relative and at fixed strain, for one domain with classical ions at 0 K, and have no part from moving walls, hopping defects or carriers. a, b and c are the conventional axes of the ideal anatase structure, as this cell deforms them. Where it shears them, values along a, b and c are along the three perpendicular directions that lie nearest to them. A mean is a third of the trace. A numerical range is for every force constant being 0.1 eV/Å² stiffer or softer, and a permittivity is given as over a value where a direction that carries a dipole is too flat to resolve. The permittivity between two fields is the change in electric displacement over the change in field, each applied to the relaxed cell. An axis's soft mode is the lowest transverse vibration that gives at least a tenth of the ions' permittivity along it, or else the one that gives most. Where several give about a tenth, a slight change in the forces can change which that is. A negative frequency is an imaginary one. A polar distortion is one that allows a polarisation which the ions on their ideal sites wouldn't, and may be only a dopant's off-centring. Shifts are from the nearest ideal sites, less the anions' mean shift. Their polarisation has no part from the electrons, and includes that of the atoms that move around a dopant or vacancy, which isn't ferroelectricity. Space groups hold within 0.012 Å, and coordinations are Hoppe's effective ones. A cell's framework is the bonds of the cations on Ti's sites, up to 1.3 times each one's mean length. The cell counts as its phase while it keeps most of the ideal framework's bonds, gains few others, and keeps roughly its shape, so it may be tilted, distorted, or rebuilt around a dopant.", "known_errors": ["Against measurements, where the first method is judged by marks that were set beforehand. In these checks alone, a cell with any polar distortion counts as having a 1/ε of 0, since none of the measured crystals is ferroelectric.", "1/ε of rutile, anatase, SnO₂ and GeO₂ at room temperature, in r²SCAN+rVV10, PBEsol and the LDA: 7 values are off by a mean 27%, 31% and 21%, or with signs −23%, −31% and −19% (mark 20%). That misses.", "1/ε of rutile, titanates and BaZrO₃ under 50 K, in r²SCAN+rVV10, PBEsol and the LDA: 6 values are off by a mean 32%, 49% and 31%, or with signs −27%, −49% and −2.7% (mark 20%). That misses.", "1/ε between undoped oxides or their axes, in r²SCAN+rVV10, PBEsol and the LDA: 20 changes are off by 23%, 24% and 26% of their mean size (mark 50%); the sign is right in 20, 20 and 20 of 20 (mark 80%). That passes. Scored again afterwards, with each polar cell's own permittivity: 20 changes are off by 24%, 26% and 26% of their mean size; the sign is right in 20, 19 and 20 of 20.", "SrTiO₃'s permittivity between ±1 MV/cm at room temperature, from a fit that is probably extrapolated, and which of two directions in rutile a field lowers more, in r²SCAN+rVV10, PBEsol and the LDA: 1 value is off by 39%, 54% and 17%, or with signs 39%, 54% and 17% (mark 30%); the sign is right in 1, 1 and 1 of 1 (mark 100%). That misses.", "Undoped oxides' soft modes at room temperature, in r²SCAN+rVV10, PBEsol and the LDA: 11 values are off by a mean 17%, 27% and 15%, or with signs −14%, −27% and −9% (mark 15%). That misses.", "Undoped oxides' lattice constants at room temperature, in r²SCAN+rVV10, PBEsol and the LDA: 12 values are off by a mean 0.2%, 0.3% and 1.2%, or with signs −0.2%, −0.3% and −1.2% (mark 0.5%). That passes.", "Undoped oxides' optical permittivity, which for the first method is PBEsol's on its structure, in r²SCAN+rVV10, PBEsol and the LDA: 7 values are off by a mean 15%, 16% and 15%, or with signs 15%, 16% and 15% (mark 10%). That misses.", "Undoped oxides' gaps, mostly optical ones, in HSE06, the dielectric-dependent hybrid, r²SCAN+rVV10, PBEsol and the LDA: 18 values are off by a mean 8%, 6%, 29%, 42% and 40%, or with signs −2.6%, 3.0%, −29%, −42% and −40% (mark 10%); 11 changes are off by 38%, 20%, 38%, 48% and 43% of their mean size (mark 50%); the sign is right in 10, 11, 10, 9 and 10 of 11 (mark 80%). That passes.", "No superlattice has a check against measurements.", "A ferroelectric cell's permittivity is that of one frozen domain. So a dopant or strain that makes it more polar can lower it here, and yet raise it at room temperature, by bringing the Curie point nearer. No such permittivity has a check against measurements.", "A finer k-mesh moved a soft mode's force constant by up to 0.1 eV/Å² in rutile, anatase and SrTiO₃, which is about 3% of a permittivity of 100, and 30% of one of 1,000. Equivalent axes can differ by as much. Four cases were repeated whole on finer meshes, which moved their gaps by under 1%.", "In the first 63 repeats in Quantum ESPRESSO, with other potentials, PBEsol's 1/ε differed by a median 3%. Soft crystals differed more: KTaO₃'s permittivity was about 330 here and 2,500 there, and BaO's 109 and 75.", "The learned potential slightly favours polar forms. Of the first 135 cells that were searched again from another seed, two ended lower, by 1 and 4 meV per formula unit. "], "static_permittivity_normal_to_the_layers": {"r²SCAN+rVV10": 18.2, "LDA": 17.8}, "static_permittivity_along_a_b_c": {"r²SCAN+rVV10": [22.3, 38.5, 18.6], "LDA": [25.4, 39.0, 18.2]}, "mean_static_permittivity": {"r²SCAN+rVV10": 26.4, "LDA": 27.5}, "principal_static_permittivities": {"r²SCAN+rVV10": [12.9, 28.0, 38.5], "LDA": [13.4, 30.2, 39.0]}, "optical_permittivity_along_a_b_c": {"LDA": [5.39, 5.52, 5.11]}, "normal to the layers": {"static_permittivity's_numerical_range": {"r²SCAN+rVV10": [18.1, 18.3], "LDA": [17.7, 17.9]}, "permittivity_between_fields_of_±1_MV_per_cm": {"r²SCAN+rVV10": 18.2, "LDA": 17.8}, "polarisation_gained_in_each_field_uC_per_cm2": {"r²SCAN+rVV10": [1.53, 1.53], "LDA": [1.49, 1.49]}, "energy_stored_in_each_field_J_per_cm3": {"r²SCAN+rVV10": [0.76, 0.76], "LDA": [0.74, 0.74]}}, "its_share_of_the_ions'_permittivity": {"r²SCAN+rVV10": [0.11, 0.19, 0.1], "LDA": [0.18, 0.24, 0.12]}, "gap_eV": {"r²SCAN+rVV10": 3.03, "LDA": 2.55, "HSE06": 4.21, "dielectric-dependent hybrid": 4.39}, "dielectric-dependent_hybrid's_share_of_exact_exchange": 0.19, "space_group": {"r²SCAN+rVV10": "P2_1/m", "PBEsol": "P2_1/m", "LDA": "P2_1/m"}, "a_b_c_A": {"r²SCAN+rVV10": [3.916, 3.844, 10.136], "LDA": [3.873, 3.809, 10.064]}, "angles_deg": {"r²SCAN+rVV10": [90.0, 86.6, 90.0], "LDA": [90.0, 86.7, 90.0]}, "volume_per_formula_unit_A3": {"r²SCAN+rVV10": 38.08, "LDA": 37.06}, "mean_polar_shift_of_Ti_along_a_b_c_A": {"r²SCAN+rVV10": [0.0, 0.0, 0.0], "LDA": [0.0, 0.0, 0.0]}, "what_explains_them_in_r²SCAN+rVV10": {"by_element": {"Zr": {"mean_bond_A": 2.076, "shortest_bond_A": 2.033, "coordination": 5.8, "largest_shift_A": 0.22}, "Ti": {"mean_bond_A": 1.946, "shortest_bond_A": 1.841, "coordination": 5.6, "largest_shift_A": 0.16}, "O": {"largest_shift_A": 0.41}}, "framework's_bonds": {"ideal": 48, "lost": 0, "new": 0}, "valence_edge": {"over_the_mean_potential_at_the_oxygen_cores_eV": 122.16, "elements'_shares": {"O": 0.96}}, "conduction_edge": {"over_the_mean_potential_at_the_oxygen_cores_eV": 125.19, "elements'_shares": {"Ti": 0.91, "O": 0.08}}}, "changes": {"from": "anatase TiO₂, stress-free", "1000 over the mean static permittivity": {"r²SCAN+rVV10": 16.8, "LDA": 13.9, "methods_agree_on_the_sign": "yes"}, "the gap, in eV": {"r²SCAN+rVV10": 0.48, "LDA": 0.44, "HSE06": 0.52, "dielectric-dependent hybrid": 0.89, "methods_agree_on_the_sign": "yes"}}, "r²SCAN+rVV10_structure": {"cell_A": [[3.915, 3.844, 0.118], [3.915, -3.844, 0.118], [-0.295, 0.0, -10.132]], "fractional_positions": {"Zr": "0.9769 0.4769 0.5107; 0.4769 0.9769 0.5107; 0.2731 0.2731 0.2393; 0.7731 0.7731 0.2393", "Ti": "0.9866 0.9866 0.9878; 0.2634 0.7634 0.7622; 0.7634 0.2634 0.7622; 0.4866 0.4866 0.9878", "O": "0.0514 0.5514 0.3042; 0.9903 0.4903 0.7240; 0.9954 0.9954 0.7951; 0.5514 0.0514 0.3042; 0.2597 0.2597 0.0260; 0.1986 0.1986 0.4458; 0.4903 0.9903 0.7240; 0.0203 0.0203 0.1809; 0.2297 0.7297 0.5691; 0.2546 0.7546 0.9549; 0.4954 0.4954 0.7951; 0.7297 0.2297 0.5691; 0.7597 0.7597 0.0260; 0.6986 0.6986 0.4458; 0.7546 0.2546 0.9549; 0.5203 0.5203 0.1809"}}, "run_times": ["a search with the learned potential PET-MAD (24 atoms): 70 s on 16 vCPUs (Intel Xeon).", "PBEsol relaxation in VASP, 4 runs (24 atoms): 176 to 241 s each on 16 vCPUs (AMD EPYC, Intel Xeon).", "PBEsol forces on displaced atoms in VASP, 2 runs (24 atoms): 690 to 756 s each on 16 vCPUs (AMD EPYC).", "r²SCAN+rVV10 relaxation in VASP (24 atoms): 649 s on 16 vCPUs (AMD EPYC).", "PBEsol permittivity and Born charges by perturbation theory in VASP, 2 runs (24 atoms): 683 to 801 s each on 16 vCPUs (AMD EPYC).", "r²SCAN+rVV10 forces on displaced atoms in VASP, 2 runs (24 atoms): 764 to 960 s each on 16 vCPUs (AMD EPYC).", "LDA relaxation in VASP (24 atoms): 165 s on 16 vCPUs (Intel Xeon).", "LDA forces on displaced atoms in VASP, 3 runs (24 atoms): 136 to 622 s each on 16 vCPUs (AMD EPYC, Intel Xeon).", "r²SCAN+rVV10 relaxation under constant forces in VASP (24 atoms): 868 s on 16 vCPUs (AMD EPYC).", "r²SCAN+rVV10 levels on a fine mesh in VASP (24 atoms): 454 s on 16 vCPUs (Intel Xeon).", "PBEsol relaxation under constant forces in VASP (24 atoms): 156 s on 16 vCPUs (AMD EPYC).", "PBEsol levels on a fine mesh in VASP, 2 runs (24 atoms): 246 to 336 s each on 16 vCPUs (AMD EPYC, Intel Xeon).", "LDA permittivity and Born charges by perturbation theory in VASP (24 atoms): 753 s on 16 vCPUs (Intel Xeon).", "LDA relaxation under constant forces in VASP (24 atoms): 195 s on 16 vCPUs (Intel Xeon).", "LDA levels on a fine mesh in VASP (24 atoms): 279 s on 16 vCPUs (AMD EPYC).", "HSE06 single point in VASP (24 atoms): 532 s on 32 vCPUs (Intel Xeon).", "dielectric-dependent hybrid single point in VASP (24 atoms): 720 s on 32 vCPUs (Intel Xeon)."]}